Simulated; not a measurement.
{"formula": "CaCo4P2", "space_group": "P4_2/mnm", "property": "electric field gradients and quadrupole couplings", "method": {"name": "r²SCAN", "program": "dft", "known_error": "In our tests on 74 crystals, none a known magnet or with a U, 83 quadrupole couplings lay typically 10% from the measured ones, but small ones can be far off, and in four salts with nearly degenerate d orbitals Fe's Mössbauer splittings were mostly 1.6 to 3 times too large."}, "notes": ["The gradients are for atoms at rest. Vzz is the tensor's principal value of largest size. A coupling is the size of eQVzz/h, for the isotope's tabulated quadrupole moment Q (Stone, IAEA, INDC(NDS)-0833, 2021).", "The gradients are those of the magnetic state, whose order, uneven filling of the orbitals or slight distortion can give a site a gradient or an asymmetry that the structure's symmetry forbids. Where it makes a site's atoms differ, the largest is given. An NQR line leaves out the hyperfine field of that order, which would split it.", "The remaining notes are on the crystal's structure and ground state.", "r²SCAN puts the magnetic metals Cr, Fe and Co too low in energy beside many of their compounds, so one that has been made can seem unstable, most of all where that element is among its competing phases.", "r²SCAN can give a metal moments that are too large, or that the real one lacks, and can choose the wrong order."], "caution": "Some of these results are doubtful; see the notes after them.", "structure": {"cell": {"a": 7.038, "c": 3.574}, "sites": [["Ca", "2a", 0, 0, 0], ["Co", "8i", 0.1584, 0.5795, 0], ["P", "4f", 0.2759, 0.2759, 0]], "relaxed_in": "r²SCAN", "starting_structure": "a calculated one from the Alexandria database"}, "values": {"sites": {"Ca": {"Vzz_1e21_V_per_m2": -1.86, "asymmetry": 0.33, "isotope": "43Ca", "quadrupole_coupling_size_MHz": 1.83, "highest_NQR_line_MHz": 0.388}, "Co": {"Vzz_1e21_V_per_m2": 2.38, "asymmetry": 0.88, "Vzz_axis": "at right angles to c", "isotope": "59Co", "quadrupole_coupling_size_MHz": 24.2, "highest_NQR_line_MHz": 4.75}, "P": {"Vzz_1e21_V_per_m2": 1.58, "asymmetry": 0.85}}}, "ground_state": {"method": "r²SCAN", "program": "dft", "energy_above_hull_meV_per_atom": 94, "magnetic_order": "antiferromagnetic", "kind_of_order_is_decided_in_this_method": false}, "notes_on_the_results": {"notes": ["By Löwdin's projections, Co's d orbitals hold 7.90 electrons, and dxy + dx²−y² − (dxz + dyz)/2 − dz² is +0.02, with z along the axis of Vzz. These counts move charge from anions to cations, so they compare only between sites with like neighbours, and to about 0.03 electron. A positive imbalance makes Vzz more positive, but uneven p orbitals, which aren't counted, often outweigh it.", "At Ca and P, a coarser mesh of k-points may change the gradient by up to a quarter, or by 0.04 × 10²¹ V/m² where it is small.", "Where the asymmetry is near 1, Vzz's sign and axis say little.", "The remaining notes are on the crystal's structure and ground state.", "The magnetic order is undecided, since the lowest states are too close to rank with confidence."]}, "run_times": {"this_property": ["r²SCAN single point with electric field gradients, 2 runs (14 atoms, spin-polarised): 49 s (504 k-points) and 69 s (1,078 k-points) on 16 vCPUs (AMD EPYC).", "r²SCAN single point (14 atoms, 504 k-points, spin-polarised): 66 s on 16 vCPUs (AMD EPYC).", "Together these used 49 vCPU-minutes."]}}